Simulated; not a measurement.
{"formula": "LiMnGeO4", "space_group": "Imma", "property": "band gap", "method": {"name": "HSE06, without phonons or spin–orbit coupling", "program": "dft", "known_error": "In our tests on 44 magnetic insulators of 3d metals, HSE06 missed the measured gap, mostly an edge of absorption, by 0.7 eV on average, and was usually too wide."}, "notes": ["HSE06's band edges were sought on its k-mesh, at points where the ground state's bands lie at or near their edges, and where its own levels pointed to a narrower gap. So a place that symmetry doesn't fix is usually taken from those bands, and is only rough.", "Excitations within a partly filled d shell can absorb light far below this gap.", "Coordinates of k are in the reciprocal axes of the conventional cell.", "The remaining notes are on the crystal's structure and ground state.", "r²SCAN+U can choose the wrong magnetic order, or give one to a crystal that really has none."], "values": {"band_gap_eV": 2.92, "gap_type": "indirect", "valence_top_at": "zone-boundary point k = (0, 0.5, 0.5)", "conduction_bottom_at": "zone-boundary point k = (0.5, 0.5, 0.5)", "least_direct_gap_eV": 3.1, "least_direct_gap_at": "near k = (0.33, 0.5, 0.5)", "sizes_of_the_largest_moments_within_atomic_spheres_μB": {"Mn": 3.35}}, "structure": {"cell": {"a": 5.649, "b": 5.732, "c": 8.77}, "sites": [["Li", "4e", 0, 0.25, 0.6145], ["Mn", "4a", 0, 0, 0], ["Ge", "4c", 0.25, 0.25, 0.25], ["O", "8h", 0, 0.0295, 0.2519], ["O", "8i", 0.2277, 0.25, 0.0283]], "relaxed_in": "r²SCAN+U (U = 1.7 eV on Mn)", "starting_structure": "a guess, made by putting other elements into another crystal's structure, and relaxing or resizing it with learned potentials"}, "ground_state": {"method": "r²SCAN+U", "program": "dft", "energy_above_hull_meV_per_atom": 0, "band_gap_eV": 1.39, "magnetic_order": "antiferromagnetic"}, "run_times": {"this_property": ["HSE06 single point with band energies (14 atoms, 48 k-points, bands at 4 k-points, spin-polarised): 38 s on 16 vCPUs (Intel Xeon)."]}}